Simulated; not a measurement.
{"material": "amorphous SiO₂/largely crystalline HfO₂ with an oxide layer of 50% Lu and 50% Mg", "family": "dipole layers between amorphous silica and largely crystalline hafnia", "design": {"dopant": "Mg", "codopant": "Lu", "share": 50}, "added_cations_1e14_per_cm2": {"Lu": 3.63, "Mg": 3.63}, "method": "Learned potentials made this structure. NEP89 quenched the two films, and PET-MAD relaxed them, and then, with every mass set to 25 u, melted the middle of the stack at 5000 K, held it at 3200 K for 4.5 ps, cooled it to 1400 K in 9 ps and then to 100 K, and relaxed it. r²SCAN at 500 eV (PAW, Γ point, dipole correction) then relaxed it for up to 12 steps, towards 0.12 eV/Å. Atoms tagged 0 stayed where the potentials put them, and those tagged 2 moved as one body. The undoped stacks' and crystalline oxides' values were calculated beforehand in the DFT code, with the same PAW files. A threshold shift is the vacuum step of a blank, which is the same stack with a layer of HfO₂, less this stack's.", "check_against_measurements": "This method missed its check: for six elements, differences between mean shifts were 0.32 V off, where 0.25 was allowed and predicting no change gives 0.44. That supports a large change's direction, and not its size. The other quantities are unchecked. No measured shift was compared for Lu.", "limits": "There is no silicon channel, gate metal or fixed charge, and the layer was put at the interface by hand. The potentials have no explicit long-range electrostatics. PET-MAD's energies favour large dipoles more than r²SCAN's do, so it probably exaggerates differences between layers. The slab's free faces can set its gap. The melt's height is fixed by an assumed volume for each oxide, which the added thickness mostly repeats.", "note": "This is one small glass. Its step scatters from glass to glass by 0.6 to 1.2 V, depending on the layer, so only the mean of many is a prediction. A state's shares are as the DFT code divides it among the atoms, and another division would give other shares.", "zero_of_the_shifts": "The blank only adds HfO₂ to HfO₂, which should shift nothing, yet its vacuum step lies 0.26 ± 0.05 V from that of the stack with no layer, for an unknown cause. So the zero of these shifts is unsure by about that much, and those from the blank were mostly more negative than the measured ones.", "threshold_shift_of_all_cells_V": {"mean": -0.289, "standard_error": 0.077, "cells": 128, "mean_from_the_stack_with_no_layer": -0.025}, "r2SCAN": {"vacuum_step_hafnia_less_silica_eV": -1.806, "slab_gap_eV": 4.013, "highest_filled_state_shares": {"Si": 0.04, "O": 0.95, "Hf": 0.0, "Lu": 0.0, "Mg": 0.01}, "lowest_empty_state_shares": {"Si": 0.0, "O": 0.39, "Hf": 0.6, "Lu": 0.0, "Mg": 0.0}, "threshold_shift_V": 0.327, "largest_force_left_eV_per_angstrom": 0.108, "dopants": {"Lu": {"effective_coordination_number": 5.46, "oxygen_bond_angstrom": 2.241, "share_of_its_oxygens_on_Si": 0.24, "share_of_its_oxygens_on_Hf": 0.76}, "Mg": {"effective_coordination_number": 4.48, "oxygen_bond_angstrom": 2.048, "share_of_its_oxygens_on_Si": 0.59, "share_of_its_oxygens_on_Hf": 0.41}}, "Si_O_Si_bridges": 43, "oxygens_on_one_Si": 11, "O_O_bonds": 0}, "structure_from_the_learned_potentials": {"cell_angstrom": [10.5, 10.5, 28.0], "elements": "Si O Si O O O O O O Si O O Si O O O Si O O O Si O O O Si O O O O O Si O Si Si Si Si Si Si O O O O O Si Si O O O Si O O Si O Si Si O O Si O Si O O O O Si O O O O O Si O O Hf O O O O O O O O Hf Hf O Hf O O Hf O O O O O O O O O Hf Hf Hf Hf Hf Hf Hf O Hf O O O O O Hf Hf Hf Hf O O O Hf O O O Hf O O O Hf O O O O O Hf Hf O O O O Hf O Hf O O Lu O Mg Lu O Mg Mg O O Lu O O O O O Mg Lu O", "tags": "001010011000010001111111000001010000111000110110110101100110010001101110211221221112112121212112221212111221111211212211222211222212122112121221111111111111111111", "positions_angstrom": [[4.132, 8.754, 5.71], [2.688, 8.373, 5.009], [1.267, 7.405, 13.932], [7.721, 10.191, 6.072], [8.217, 7.433, 9.786], [3.812, 10.216, 6.318], [1.936, 1.716, 5.829], [4.428, 10.054, 9.45], [3.963, 8.964, 11.918], [5.612, 3.394, 6.422], [0.353, 2.418, 7.919], [10.269, 0.332, 6.425], [8.254, 7.881, 8.246], [9.386, 2.977, 10.093], [8.756, 3.938, 7.681], [3.432, 5.638, 8.129], [9.342, 2.672, 8.512], [4.856, 1.987, 10.026], [2.425, 5.113, 11.98], [5.805, 0.28, 12.38], [4.482, 8.744, 10.387], [6.913, 3.572, 10.348], [7.99, 1.604, 11.771], [1.399, 6.329, 9.815], [0.407, 1.832, 6.38], [3.043, 1.366, 8.098], [9.001, 9.326, 8.229], [4.945, 4.82, 5.999], [0.233, 7.231, 5.33], [0.274, 8.398, 14.847], [9.237, 6.753, 5.768], [3.495, 7.714, 9.691], [8.638, 3.799, 6.054], [2.546, 6.866, 8.754], [3.883, 5.871, 6.574], [1.753, 7.31, 5.856], [1.228, 6.104, 11.411], [7.477, 0.247, 12.438], [2.673, 1.04, 10.818], [9.83, 2.774, 5.553], [2.514, 5.866, 5.678], [5.71, 3.415, 8.027], [10.377, 3.468, 13.922], [4.032, 4.695, 11.973], [7.04, 8.724, 5.852], [3.881, 3.258, 12.75], [2.655, 7.558, 14.712], [8.46, 1.379, 8.034], [5.488, 3.425, 9.637], [1.325, 7.485, 12.301], [4.424, 7.41, 6.598], [7.442, 7.964, 11.138], [5.634, 8.903, 5.048], [9.672, 4.837, 13.277], [8.192, 3.093, 11.192], [9.16, 6.843, 7.392], [8.917, 5.226, 5.341], [3.607, 0.959, 9.556], [7.554, 7.0, 12.368], [3.354, 1.25, 6.53], [6.888, 8.104, 7.374], [0.368, 6.01, 14.172], [7.098, 3.296, 5.757], [4.581, 2.198, 6.018], [8.854, 0.055, 7.184], [3.266, 4.892, 19.225], [7.969, 9.468, 11.596], [1.863, 7.658, 7.475], [10.374, 5.315, 11.833], [5.957, 8.168, 10.501], [4.67, 9.748, 13.124], [8.114, 7.74, 5.106], [9.288, 1.422, 22.937], [6.832, 1.685, 17.645], [8.232, 4.853, 19.278], [6.479, 1.42, 22.987], [9.288, 4.924, 22.935], [0.107, 8.536, 18.495], [1.549, 3.171, 21.176], [4.044, 8.421, 22.938], [3.016, 6.776, 17.273], [0.324, 4.945, 19.016], [4.111, 6.81, 18.916], [0.083, 10.169, 22.564], [0.174, 1.428, 19.164], [4.162, 2.978, 18.928], [4.039, 1.427, 22.933], [7.93, 0.267, 14.018], [7.916, 1.422, 21.464], [7.784, 8.271, 15.83], [4.08, 6.67, 20.978], [6.004, 5.424, 15.388], [9.294, 8.423, 22.938], [2.879, 1.314, 19.349], [5.856, 6.309, 18.003], [4.036, 4.924, 22.939], [6.478, 4.92, 22.989], [4.074, 3.178, 20.978], [9.386, 7.003, 15.499], [5.333, 6.671, 22.564], [6.69, 9.917, 15.424], [2.667, 4.922, 21.462], [9.551, 3.282, 18.856], [9.728, 6.615, 18.84], [6.854, 8.096, 17.855], [6.799, 3.172, 21.175], [0.086, 6.671, 22.56], [8.148, 1.576, 19.274], [5.472, 8.896, 14.211], [5.441, 8.429, 19.328], [10.476, 0.297, 16.901], [9.325, 3.17, 20.981], [6.945, 4.903, 16.982], [1.565, 1.438, 17.663], [7.916, 4.922, 21.464], [4.221, 9.994, 18.784], [9.328, 10.17, 20.98], [1.229, 4.922, 22.985], [7.818, 10.372, 17.35], [9.478, 10.262, 18.699], [1.228, 1.42, 22.991], [6.485, 8.423, 22.99], [6.802, 10.17, 21.172], [5.328, 3.172, 22.562], [5.356, 1.212, 18.911], [5.412, 9.276, 17.034], [6.804, 6.673, 21.177], [5.336, 10.17, 22.562], [1.552, 10.172, 21.176], [4.078, 10.168, 20.981], [8.22, 8.406, 19.289], [9.328, 6.673, 20.978], [8.23, 3.101, 16.957], [2.671, 8.422, 21.464], [2.665, 1.422, 21.465], [5.788, 3.536, 17.893], [2.989, 2.904, 17.365], [1.555, 6.673, 21.17], [5.749, 1.18, 15.97], [0.079, 3.17, 22.564], [2.873, 10.34, 17.125], [7.92, 8.422, 21.465], [1.235, 8.42, 22.987], [2.875, 8.474, 19.286], [2.057, 3.444, 13.962], [8.347, 6.433, 17.297], [3.653, 0.943, 15.575], [1.867, 4.887, 17.247], [3.71, 0.386, 13.731], [4.1, 6.108, 14.841], [6.782, 5.648, 13.465], [8.589, 5.458, 14.454], [8.331, 4.106, 12.453], [1.663, 8.396, 16.834], [0.314, 3.104, 17.151], [2.761, 4.732, 15.312], [1.694, 1.78, 15.309], [4.849, 5.683, 12.926], [4.563, 4.525, 10.432], [4.089, 1.527, 12.046], [10.02, 1.979, 15.486], [0.304, 6.541, 16.896]]}, "structure_after_r2SCAN": {"cell_angstrom": [10.5, 10.5, 28.0], "elements": "Si O Si O O O O O O Si O O Si O O O Si O O O Si O O O Si O O O O O Si O Si Si Si Si Si Si O O O O O Si Si O O O Si O O Si O Si Si O O Si O Si O O O O Si O O O O O Si O O Hf O O O O O O O O Hf Hf O Hf O O Hf O O O O O O O O O Hf Hf Hf Hf Hf Hf Hf O Hf O O O O O Hf Hf Hf Hf O O O Hf O O O Hf O O O Hf O O O O O Hf Hf O O O O Hf O Hf O O Lu O Mg Lu O Mg Mg O O Lu O O O O O Mg Lu O", "tags": "001010011000010001111111000001010000111000110110110101100110010001101110211221221112112121212112221212111221111211212211222211222212122112121221111111111111111111", "positions_angstrom": [[4.132, 8.754, 5.71], [2.688, 8.373, 5.009], [1.266, 7.342, 13.732], [7.721, 10.191, 6.072], [8.186, 7.381, 9.764], [3.812, 10.216, 6.318], [1.936, 1.716, 5.829], [4.405, 10.028, 9.433], [3.902, 9.018, 11.886], [5.612, 3.394, 6.422], [0.353, 2.418, 7.919], [10.269, 0.332, 6.425], [8.254, 7.881, 8.246], [9.409, 2.972, 10.088], [8.756, 3.938, 7.681], [3.432, 5.638, 8.129], [9.342, 2.672, 8.512], [4.927, 1.945, 9.982], [2.414, 5.022, 11.848], [5.89, 0.204, 12.308], [4.472, 8.73, 10.39], [6.914, 3.586, 10.328], [7.993, 1.595, 11.702], [1.359, 6.26, 9.706], [0.407, 1.832, 6.38], [3.043, 1.366, 8.098], [9.001, 9.326, 8.229], [4.945, 4.82, 5.999], [0.233, 7.231, 5.33], [0.317, 8.323, 14.681], [9.237, 6.753, 5.768], [3.483, 7.672, 9.734], [8.638, 3.799, 6.054], [2.546, 6.866, 8.754], [3.883, 5.871, 6.574], [1.753, 7.31, 5.856], [1.198, 5.996, 11.286], [7.557, 0.203, 12.339], [2.741, 1.107, 10.839], [9.83, 2.774, 5.553], [2.514, 5.866, 5.678], [5.71, 3.415, 8.027], [10.399, 3.366, 13.743], [4.045, 4.706, 11.869], [7.04, 8.724, 5.852], [4.027, 3.264, 12.632], [2.657, 7.424, 14.51], [8.46, 1.379, 8.034], [5.498, 3.416, 9.611], [1.304, 7.413, 12.115], [4.424, 7.41, 6.598], [7.465, 7.937, 11.124], [5.634, 8.903, 5.048], [9.687, 4.759, 13.187], [8.19, 3.086, 11.148], [9.16, 6.843, 7.392], [8.917, 5.226, 5.341], [3.622, 0.956, 9.546], [7.632, 6.997, 12.375], [3.354, 1.25, 6.53], [6.888, 8.104, 7.374], [0.323, 5.966, 13.973], [7.098, 3.296, 5.757], [4.581, 2.198, 6.018], [8.854, 0.055, 7.184], [3.402, 4.666, 18.908], [8.054, 9.438, 11.489], [1.863, 7.658, 7.475], [10.35, 5.209, 11.709], [5.946, 8.159, 10.572], [4.686, 9.752, 13.066], [8.114, 7.74, 5.106], [9.459, 1.211, 22.648], [6.996, 1.524, 17.426], [8.397, 4.645, 19.007], [6.65, 1.208, 22.698], [9.46, 4.713, 22.645], [0.25, 8.362, 18.218], [1.72, 2.96, 20.886], [4.215, 8.209, 22.649], [3.263, 6.518, 16.898], [0.487, 4.752, 18.775], [4.272, 6.582, 18.608], [0.254, 9.958, 22.274], [0.331, 1.225, 18.912], [4.32, 2.774, 18.62], [4.21, 1.216, 22.644], [8.062, 0.195, 13.902], [8.087, 1.21, 21.175], [7.812, 8.084, 15.61], [4.251, 6.459, 20.689], [5.989, 5.2, 15.188], [9.466, 8.211, 22.648], [3.015, 1.147, 19.06], [6.024, 6.101, 17.745], [4.207, 4.713, 22.649], [6.649, 4.709, 22.699], [4.245, 2.966, 20.689], [9.464, 6.9, 15.342], [5.504, 6.46, 22.274], [6.783, 9.777, 15.246], [2.838, 4.711, 21.173], [9.719, 3.1, 18.599], [9.9, 6.426, 18.58], [6.98, 7.899, 17.643], [6.97, 2.96, 20.885], [0.257, 6.46, 22.27], [8.312, 1.379, 19.022], [5.46, 8.829, 14.103], [5.569, 8.21, 19.089], [10.568, 0.128, 16.657], [9.496, 2.959, 20.691], [7.11, 4.72, 16.663], [1.673, 1.228, 17.374], [8.087, 4.71, 21.174], [4.364, 9.804, 18.504], [9.499, 9.958, 20.69], [1.4, 4.71, 22.696], [7.949, 10.201, 17.098], [9.616, 10.073, 18.429], [1.4, 1.209, 22.702], [6.656, 8.211, 22.7], [6.973, 9.959, 20.882], [5.499, 2.96, 22.272], [5.501, 1.027, 18.658], [5.541, 9.133, 16.85], [6.975, 6.461, 20.888], [5.507, 9.958, 22.273], [1.723, 9.96, 20.886], [4.25, 9.957, 20.692], [8.377, 8.22, 19.034], [9.5, 6.461, 20.688], [8.4, 2.908, 16.683], [2.842, 8.211, 21.175], [2.836, 1.21, 21.175], [5.976, 3.37, 17.657], [3.239, 2.61, 16.966], [1.726, 6.462, 20.88], [5.898, 1.062, 15.771], [0.25, 2.959, 22.275], [3.004, 10.164, 16.863], [8.091, 8.21, 21.176], [1.406, 8.208, 22.698], [3.017, 8.237, 18.942], [2.079, 3.173, 13.645], [8.479, 6.283, 17.094], [3.819, 1.058, 15.48], [1.981, 4.66, 16.956], [3.83, 0.479, 13.646], [4.068, 5.952, 14.729], [6.786, 5.583, 13.339], [8.614, 5.3, 14.453], [8.29, 4.097, 12.413], [1.865, 8.186, 16.598], [0.479, 2.932, 16.926], [2.696, 4.533, 14.977], [1.692, 1.605, 15.066], [4.844, 5.736, 12.785], [4.562, 4.528, 10.333], [4.3, 1.538, 11.949], [10.049, 1.795, 15.247], [0.463, 6.35, 16.67]]}, "run_times": ["melt and quench of 2 cells with the learned potential PET-MAD, 64 runs (162 atoms): 2,270 to 4,951 s each on 4 vCPUs (AMD EPYC, Intel Xeon).", "r²SCAN relaxation, 128 runs (162 atoms): 87 to 965 s each on 16 vCPUs (AMD EPYC, Intel Xeon).", "HSE06 single point, 4 runs (162 atoms): 624 to 1,263 s each on 16 vCPUs (AMD EPYC, Intel Xeon)."]}